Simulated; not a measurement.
{"formula": "CrRh2O6", "space_group": "P-31m", "property": "magnetic ordering temperature, exchange couplings and magnons", "method": {"name": "r²SCAN linear response, with a classical Monte Carlo", "program": "The DFT code and UppASD 6.0.2"}, "notes": ["The spins are turned slightly, with all the electrons free to relax, and the energy is mapped on E = −Σ J e·e over pairs of unit vectors, so a positive J favours parallel spins.", "The Curie–Weiss temperature is much rougher than an ordering temperature, and can have the wrong sign where couplings compete.", "A coupling's neighbours are the number of such pairs that an atom of its first site has, on average.", "The remaining notes are on the crystal's structure and ground state.", "Without a U, r²SCAN can turn an insulating oxide or halide with moments into a metal.", "r²SCAN can give a metal moments that are too large, or that the real one lacks, and can choose the wrong order."], "caution": "Some of these results are doubtful; see the notes after them.", "values": {"curie_temperature_K": 559, "mean_field_temperature_K": 643, "curie_weiss_temperature_K": 643, "model_keeps_the_order": true, "magnon_bandwidth_meV": 198, "mean_spins_by_hirshfeld_partitioning_μB": {"Cr": 2.16}, "chief_couplings": [{"pair": "Cr–Cr", "distance_Å": 4.19, "neighbours": 2, "J_meV": 12.3}, {"pair": "Cr–Cr", "distance_Å": 4.95, "neighbours": 6, "J_meV": 9.3}, {"pair": "Cr–Cr", "distance_Å": 6.49, "neighbours": 6, "J_meV": 8.2}, {"pair": "Cr–Cr", "distance_Å": 6.49, "neighbours": 6, "J_meV": 3.0}, {"pair": "Cr–Cr", "distance_Å": 8.57, "neighbours": 6, "J_meV": 1.5}, {"pair": "Cr–Cr", "distance_Å": 9.54, "neighbours": 12, "J_meV": 0.46}]}, "structure": {"cell": {"a": 4.951, "c": 4.192}, "sites": [["Cr", "1a", 0, 0, 0], ["Rh", "2d", "1/3", "2/3", 0.5], ["O", "6k", 0.3314, 0, 0.2442]], "relaxed_in": "r²SCAN", "starting_structure": "a calculated one from the Alexandria database"}, "ground_state": {"method": "r²SCAN", "program": "dft", "energy_above_hull_meV_per_atom": 125, "magnetic_order": "ferrimagnetic"}, "notes_on_the_results": {"notes": ["An oxide or a halide without a gap is often a false metal, whose couplings can be far from the real crystal's.", "In this calculation it is a metal. The moments on Rh (0.53 μB) and O (0.18 μB) count as induced, and not as spins. Induced moments are by Hirshfeld's partitioning. The spins of Cr are given the atoms' own moments, by Hirshfeld's partitioning, since the DFT code's figure for the moment that turns with each is much smaller, or of the other sign. The magnons depend on that choice, and are rough.", "All of one atom's couplings add up to: Cr +166 meV. The model fades them out between 12 and 24 Å, and each sum is of the faded ones, though the chief couplings are given whole.", "In the model this order is stable against every small turn, so no spiral, canting or other order lies lower.", "The magnons are from linear spin-wave theory without anisotropy, and no stiffness is given for the long waves, since it would rest on the net moment, and these spins don't add up to the crystal's. The higher magnons would be broadened by the electrons' spin flips.", "The response is on a k-mesh of 1,200 points, with a smearing of 0.1 eV.", "A metal's distant couplings converge slowly. In our test on 142 metals of up to 16 atoms, by the force theorem, a k-mesh 1.5 times as fine, with the couplings faded out by 36 Å, changed the mean-field temperature by a median 1%. It changed those stiffnesses and magnon speeds that we would give as values by a median 3%, and one in ten by over 14%, and it reversed the order's stability against small turns in 9 of the metals.", "The remaining notes are on the crystal's structure and ground state.", "The crystal lies 125 meV per atom above another structure of this formula, one built by analogy with a form of Rh₂MoO₆, in space group P4_2/mnm.", "The ground state leaves out spin–orbit coupling, which is strong on Rh, and can change or remove the moments, and with them the order and any gap."]}, "run_times": {"this_property": ["r²SCAN single point (9 atoms, 252 k-points, spin-polarised, light settings): 13 s on 4 vCPUs (Intel Xeon).", "r²SCAN single point with exchange couplings (9 atoms, 1,200 k-points, spin-polarised): 13 min on 4 vCPUs (Intel Xeon).", "UppASD, classical Heisenberg Monte Carlo temperature scan with the model's ground state and spin waves (1 spin and 323 couplings per cell, supercells of some thousands of spins): 3.0 min on 2 vCPUs (AMD EPYC).", "Together these used 57 vCPU-minutes."]}}